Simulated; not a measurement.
{"property": "adsorption energy", "adsorbate": "C4F8", "adsorbate_name": "octafluorocyclobutane", "adsorbate_formula": "C4F8", "surface": "Ir(111), with a quarter layer of O in fcc hollows (2×2)", "series": ["Adsorption of the fluorocarbons on Ir(111), with a quarter layer of O in fcc hollows (2×2), changing the carbon frame", "Adsorption of C4F8 on metals with adsorbed O, changing the metal, with its usual cover of O"], "definition": "The energy of the slab with one adsorbate, less those of the relaxed clean slab and the free adsorbate, so that a negative one means binding. It has no zero-point, thermal or spin–orbit term.", "method": "Plane-wave PAW DFT, with a dipole correction and Gaussian smearing of 0.2 eV, extrapolated to none. r²SCAN+rVV10 relaxed the slabs at a cutoff of 570 eV with a shifted 2×2 mesh, and their energies are single points with a shifted 3×3 mesh. rev-vdW-DF2 and vdW-DF2 each relaxed the lowest structure and its references again, with no search of its own (so a looser form may be lower in it) and with the slab scaled to its own lattice, at 510 eV (570 for vdW-DF2). The free adsorbate is in a box, at Γ with 0.01 eV of smearing, relaxed from a conformer that the learned potential OrbMol chose. The DFT code's cutoffs are the middle of a smooth edge, and its single points have its search for lower electronic states. The slab's runs have no spin.", "slab": "The slab was cut from the bulk crystal, with 4 atomic layers. The lowest 2 are held at the bulk's places. Its cell has 64 Ir and 4 O, and one adsorbate on one side, which is 0.98 per nm².", "search": "The learned potential PET-MAD with D3 and another learned potential proposed poses from 240 starts and 48 further moves. DFT took a few steps in 10 trials, and went on to relax 4. The search was for the whole molecule, and didn't look for its reactions, whose products may lie much lower. Starts were put in contact, so a barrier may lie between the gas and a structure here.", "known_errors": "This sort of face wasn't checked against measurements. On others r²SCAN+rVV10 mostly bound small adsorbates too strongly, with mean errors of 23% for atoms, radicals and CO on bare metals, 31% for other molecules there and 41% on bare conducting compounds. Against the RPA on its own structures, on Cu, Ru, Mo and TiN, r²SCAN+rVV10 bound molecules more strongly by 0.42 eV on average (44%, in 38 cases), and atoms and radicals by 0.45 eV (12%, in 17). rev-vdW-DF2 did so by 21% and 13%. In 70 random cases, two searches that were at least as thorough as this one differed by over 0.05 eV in five (by up to 1.2 eV, or about 50%), and in a sixth only one of them found a minimum with the molecule whole. So a lower structure is missed in a few per cent or more. In 25 cases, 1.3 to 2 times the area moved the energy by 0.02 eV on average (1%), and 0.19 at most. On ten metallic faces two more held layers moved CO's and O's energies by 0.06 eV on average (2%), and by 0.13 at most. ", "adsorption_energy_eV": {"r²SCAN+rVV10": -0.5, "rev-vdW-DF2": -0.32, "vdW-DF2": -0.37}, "agreement": "The 3 functionals agree on the sign. They span 0.18 eV, or 36% of r²SCAN+rVV10's value.", "log10_of_the_desorption_rate_per_s": {"about": "Only an estimate, which takes the binding energy for the barrier. Its prefactor of 1e16 per second is assumed, and could be off by two or three powers of ten. Each 0.1 eV of error in the energy is about another, and r²SCAN+rVV10 mostly binds too strongly, so the true rate is probably higher, and may lie outside the range. A reaction may come first.", "150 °C": {"r²SCAN+rVV10": 10, "range_over_the_functionals": [10, 12]}, "300 °C": {"r²SCAN+rVV10": 12, "range_over_the_functionals": [12, 13]}}, "in_r²SCAN+rVV10": {"geometry": {"about": "A bond here is a distance within 0.4 Å of the sum of two covalent radii, or 0.3 Å with H.", "binding": "No atom of it is within bonding distance of the surface, and it has no ordinary hydrogen bond.", "pair_that_comes_nearest_to_a_bond_ang": {"adsorbate F to surface Ir": 3.33}, "height_of_its_lowest_F_over_the_outermost_O_ang": 2.05, "largest_move_in_the_slab_but_for_H_ang": {"O": 0.02}, "shortest_distance_to_its_periodic_images_ang": 7.05}, "parts_of_the_energy_eV": {"straining_the_slab": 0.0, "straining_the_adsorbate": 0.02, "joining_the_two_in_those_shapes": -0.52}, "rVV10's_term_within_the_whole_eV": -0.4, "bader_charges_e": {"net_on_the_adsorbate's_atoms": -0.04}, "dipole_of_the_free_adsorbate_debye": 0.0, "work_function_clean_and_covered_eV": [5.76, 5.7], "d_band_centre_of_the_clean_site_from_the_fermi_level_eV": {"Ir": -2.51}, "structure": {"about": "In Å, from the slab's nearest atom, with z along the outward normal.", "cell_ang": [[10.844, 0.0, 0.0], [-5.422, 9.391, 0.0], [0.0, 0.0, 29.0]], "adsorbate": ["F -1.65 1.02 2.14", "C -0.94 0.62 3.21", "F -1.56 1.00 4.33", "C 0.58 1.02 3.17", "F 0.95 1.69 2.07", "F 0.99 1.67 4.26", "C 0.98 -0.51 3.17", "F 1.64 -0.89 4.26", "F 1.64 -0.92 2.08", "C -0.55 -0.90 3.20", "F -0.97 -1.58 2.12", "F -0.91 -1.55 4.31"], "nearest_atoms_of_the_slab": ["O 0.00 0.00 0.00", "Ir -1.42 0.82 -1.17", "Ir 1.43 0.82 -1.17", "Ir 0.00 -1.65 -1.17", "Ir 2.71 -1.57 -1.24", "Ir 0.00 3.13 -1.24", "Ir -2.71 -1.57 -1.24", "Ir 2.71 3.06 -1.17", "Ir -1.29 -3.88 -1.17", "Ir -2.71 3.06 -1.17"]}}, "as_the_other_functionals_relaxed_it": {"rev-vdW-DF2": {"lattice_longer_by_percent": 0.6, "distance_from_its_F_to_Ir_ang": 3.51}, "vdW-DF2": {"lattice_longer_by_percent": 4.0, "distance_from_its_F_to_Ir_ang": 3.5}}, "orbital_levels_from_the_vacuum_eV": {"about": "An empty level within 1.2 eV of the vacuum is left out.", "r²SCAN+rVV10": {"free_adsorbate": {"highest_filled": -8.22, "lowest_empty": -1.9}}}, "runs_below": "They are those on the slab with its adsorbate, and any that ran out of memory. The references' had like inputs, and are left out with their warnings. The first steps were stopped after six on purpose, which the DFT code can call a failure.", "run_times": ["relaxations with a learned potential, and not DFT (80 atoms): 16 s on one shared H100.", "search for poses with the learned potential PET-MAD-S 1.6.0 and D3 (80 atoms): 1,046 s on 16 vCPUs (AMD EPYC).", "r²SCAN+rVV10 first steps from several poses in the DFT code, 3 runs (80 atoms): 454 to 909 s each on 8 vCPUs (AMD EPYC).", "r²SCAN+rVV10 relaxation, 4 runs (80 atoms): 95 to 397 s each on 8 vCPUs (AMD EPYC, Intel Xeon).", "r²SCAN+rVV10 single point, 5 runs (80 atoms): 334 to 1,393 s each on 8 vCPUs (AMD EPYC, Intel Xeon).", "rev-vdW-DF2 relaxation (80 atoms): 398 s on 8 vCPUs (AMD EPYC).", "rev-vdW-DF2 single point (80 atoms): 141 s on 8 vCPUs (AMD EPYC).", "vdW-DF2 relaxation (80 atoms): 525 s on 8 vCPUs (Intel Xeon).", "vdW-DF2 single point (80 atoms): 80 s on 16 vCPUs (AMD EPYC)."]}